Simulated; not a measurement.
{"formula": "CoUS3", "space_group": "Pnma", "property": "pair of antisites", "of": {"defect": "Co and U on each other's sites", "charge": 0}, "method": {"name": "r²SCAN supercell, relaxed in a fixed cell", "program": "dft", "known_error": "It wasn't checked against measurement; in our tests larger cells changed it by up to 0.52 eV, and may change it by more where the two atoms aren't neighbours or leave their sites."}, "notes": ["Two nearby atoms of unlike elements, from among Co and U, were exchanged in a ferromagnetic supercell of 80 atoms that repeats every 11.9 Å, and all atoms were relaxed in the fixed cell.", "The values leave out spin–orbit coupling.", "The remaining notes are on the crystal's structure and ground state.", "A partly filled 5f shell has several states in r²SCAN, and a calculation can end in one that is up to 0.1 eV per atom above the lowest, with another gap and another ranking of the magnetic orders.", "The ground state's moments on uranium are the spins alone, without the orbital moments that spin–orbit coupling brings. The real moments on uranium, and their order, may be quite different, or they may vanish.", "r²SCAN puts the filled 5f levels of uranium too high and the empty ones too low, which can close a gap, and then makes its magnetic order unreliable.", "Without a U, r²SCAN can turn an insulating sulfide or selenide with moments into a metal, as r²SCAN did GaV₄S₈ in our tests, though most such metals had no gap in HSE06 either.", "r²SCAN can give a metal moments that are too large, or that the real one lacks, and can choose the wrong order."], "values": {"energy_to_exchange_two_nearby_atoms_eV": 2.56}, "structure": {"cell": {"a": 7.027, "b": 8.642, "c": 5.943}, "sites": [["Co", "4a", 0, 0, 0], ["U", "4c", 0.1232, 0.25, 0.4375], ["S", "4c", 0.4701, 0.25, 0.6307], ["S", "8d", 0.1735, 0.5523, 0.6702]], "relaxed_in": "r²SCAN", "starting_structure": "a calculated one from the Open Quantum Materials Database"}, "ground_state": {"method": "r²SCAN", "program": "dft", "energy_above_hull_meV_per_atom": 20, "magnetic_order": "ferromagnetic"}, "notes_on_the_results": {"notes": ["The cheapest pair is Co–U (3.44 Å), whose exchange takes 2.56 eV.", "The mean distance to the atoms that were nearest to each site goes from 2.40 to 2.58 Å with U on Co's site (6 S) and from 2.81 to 2.83 Å with Co on U's site (8 S, which end at 2.33 to 3.66 Å). Those atoms are each site's nearest before the swap, and needn't be so afterwards. The distances that shorten by 0.4 Å or more, to under 3.6 Å, are 1 Co–S from 2.98 to 2.33 Å, 1 Co–Co from 3.44 to 3.00 Å and 1 Co–Co from 4.07 to 3.40 Å. One Co atom moves by 0.8 Å.", "The exchanged atoms' moments: U +1.4 μB, against +1.9 on its own site; Co −2.4 μB, against +1.1 on its own site. Each is counted in a sphere whose size follows the atom's shortest bond, so part of a change can come from that. It changes the crystal's net moment by −4.00 μB.", "A learned potential (PET-OMat) finds the crystal itself ready to distort, which may be its own error, so DFT started from the undistorted crystal. Other minima weren't looked for, and one may be lower. Also relaxed: Co–U (3.49 Å), 0.03 eV higher."]}, "run_times": {"this_property": ["The learned potential PET-OMat, relaxations of a supercell with an antisite pair (80 atoms, 2 defect positions): 64 s on 16 vCPUs (Intel Xeon).", "r²SCAN relaxation in a fixed cell, 4 runs (80 atoms, 16 k-points, spin-polarised): from 5.3 min (5 steps) to 10 min (10 steps) on 16 vCPUs, summing to 31 min.", "r²SCAN single point, 6 runs (spin-polarised): from 17 s (20 atoms, 64 k-points) to 4.3 min (80 atoms, 16 k-points) on 16 vCPUs (AMD EPYC), summing to 17 min.", "r²SCAN single point, 2 runs (80 atoms, 96 k-points, spin-polarised): 10 to 12 min each on 32 vCPUs (AMD EPYC).", "Together these used 25 vCPU-hours.", "Its runs, timed or not, include those on the perfect crystal."]}}